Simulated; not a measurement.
{"formula": "CoPdPt", "space_group": "C2/m", "property": "magnetic ground state among collinear orders", "method": {"name": "r²SCAN", "program": "dft", "known_error": "On metals of V to Ni other than oxides and halides in our tests, it told rightly whether a magnet has a net moment or is an antiferromagnet in 82 of 96, made strong magnets' net moments 14% too large on average, and gave moments to 13 of 22 that have no magnetic order. Its competing phases and elements may have used any of our builds. Put on one zero, their energies agreed within 0.13 meV per atom in nine of ten, but about one magnetic run in fifty ended in another state."}, "notes": ["The moments are spins alone, and a site's is that within a sphere whose radius is about 0.4 of its atom's shortest bond.", "The values with spin–orbit coupling rest on a further run, with no atom moved and the spins started along c. All the others leave it out.", "Moments that are too large can reverse the polarisation's sign, as they do in iron.", "r²SCAN puts the magnetic metals Cr, Fe and Co too low in energy beside many of their compounds, so one that has been made can seem unstable, most of all where that element is among its competing phases.", "In our tests r²SCAN made most magnetic metals' net moments too large, a few by over half. A weak moment can be several times too large, and even a large one may not be real."], "caution": "Some of these results are doubtful; see the notes after them.", "values": {"magnetic_order": "ferromagnetic", "kind_of_order_is_decided_in_this_method": true, "net_moment_μB_per_formula_unit": 2.81, "magnetisation_T": 0.78, "site_moments_μB": {"Co": 2.24, "Pd": 0.3, "Pt": 0.41}, "spin_polarisation_at_fermi_level_percent": -66, "with_spin_orbit": {"sizes_of_spin_moments_μB": {"Co": 2.23, "Pd": 0.28, "Pt": 0.4}, "net_spin_moment_μB_per_formula_unit": 2.76}, "without_it_on_the_same_k_points": {"sizes_of_spin_moments_μB": {"Co": 2.24, "Pd": 0.29, "Pt": 0.4}, "net_spin_moment_μB_per_formula_unit": 2.79}, "list_of_orders": [{"order": "parallel spins", "energy_meV_per_magnetic_atom": 0}, {"order": "spins opposed in none of the Co–Co pairs at 2.60 Å, none at 2.74 Å, all at 4.72 Å and all at 5.42 Å", "energy_meV_per_magnetic_atom": 55}, {"order": "spins opposed in none of the Co–Co pairs at 2.60 Å, all at 2.74 Å, all at 4.72 Å and none at 5.42 Å", "energy_meV_per_magnetic_atom": 123}, {"order": "spins opposed in none of the Co–Co pairs at 2.60 Å, half at 2.74 Å, half at 4.72 Å and all at 5.42 Å", "energy_meV_per_magnetic_atom": 127}, {"order": "spins opposed in all of the Co–Co pairs at 2.60 Å, none at 2.74 Å, all at 4.72 Å and all at 5.42 Å", "energy_meV_per_magnetic_atom": 129}]}, "structure": {"cell": {"a": 8.456, "b": 3.856, "c": 5.417, "beta": 108.62}, "sites": [["Co", "4i", 0.1621, 0, 0.0807], ["Pd", "4i", 0.1724, 0, 0.5929], ["Pt", "4i", 0.4897, 0, 0.2368]], "relaxed_in": "r²SCAN", "starting_structure": "a calculated one from the Alexandria database"}, "ground_state": {"method": "r²SCAN", "program": "dft", "energy_above_hull_meV_per_atom": 36}, "notes_on_the_results": {"notes": ["By their coarse meshes of k-points, the list's energies can be several meV off.", "The polarisation is averaged over about 0.1 eV, and is negative since it favours the minority spin.", "This is the lowest state found from 14 collinear starts. The list's distances and energies, per Co, are from rougher runs with fewer k-points, on the structure relaxed from parallel spins. With the two compared states relaxed and with the full k-points, the best other state lies 46 meV per Co higher. The list leaves out further states, from +133 up."]}}